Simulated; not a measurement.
{"formula": "GaAl2Sb3", "space_group": "Cc", "property": "point defect", "of": {"defect": "C on Sb's site", "site": ["Sb", "4a", 0.1244, 0.2489, 0.8752]}, "method": {"name": "HSE06 supercell at one k-point, with the atoms held where r²SCAN+rVV10 left them after a search in PBEsol, and corrected for its size", "program": "VASP 6.6.1, with our DFT code for the band gap and the permittivities, and pydefect 0.10.1 for the correction", "known_error": "Only two deep acceptors' levels were checked, which were 0.06 and 0.13 eV deeper than measured."}, "notes": ["Only the nearest neighbours are listed, so longer bonds may be left out.", "A shallow level's depth isn't the hybrid's own, since the model takes its mass and permittivity from the study in r²SCAN.", "The remaining notes are on the crystal's structure and ground state.", "The gap in r²SCAN+rVV10 is typically 20 to 30% too narrow, by our tests.", "With spin–orbit coupling a gap in r²SCAN+rVV10 is usually too narrow, so it needn't be nearer the real one than the gap without."], "caution": "Some of these results are doubtful; see the notes after them.", "structure": {"cell": {"a": 7.518, "b": 13.024, "c": 7.519, "beta": 109.38}, "sites": [["Ga", "4a", 0, 0.0828, 0], ["Al", "4a", -0.0003, 0.2496, 0.5], ["Al", "4a", 0.0005, 0.4165, 1.0003], ["Sb", "4a", 0.1244, 0.0826, 0.3736], ["Sb", "4a", 0.1244, 0.2489, 0.8752], ["Sb", "4a", 0.1266, 0.4166, 0.3756]], "relaxed_in": "r²SCAN+rVV10", "starting_structure": "a calculated one from the Alexandria database"}, "values": {"host_band_gap_eV": 1.58, "stable_charges": [0, -1], "transition_levels": [{"charges": "0/-1", "above_valence_band_eV": 0.03, "below_conduction_band_eV": 1.56, "kind": "shallow acceptor"}]}, "ground_state": {"method": "r²SCAN+rVV10", "program": "our DFT code", "energy_above_hull_meV_per_atom": 3, "magnetic_order": "none"}, "notes_on_the_results": {"notes": ["Charges from +1 to −1 were calculated, in a supercell of 48 atoms whose images lie 11.5 Å apart. There, at one mean-value k-point, away from Γ, VASP relaxed eight defect structures with PBEsol, and then, with r²SCAN+rVV10, the best at each charge that the defect held. A relaxation stops, often at its first step in the second functional, once it is predicted to gain under 4 meV more in the first or 8 meV in the second, and that gain is counted. One that runs out of steps may have up to 50 meV left. The size correction (after Kumagai and Oba) uses a static permittivity of 12.7 to 12.8 by axis. Of three sites it is on the one that is lowest at a charge of −1, by 0.03 and 0.31 eV in PBEsol. Its other charges were started only there, and on another site its levels may differ.", "VASP then ran HSE06 on two of the defect's structures and on the perfect cell, with the atoms held. Those are the states that were stable in r²SCAN or might become so, and the hybrid hasn't tested any other charge. The valence-band top is the perfect cell's highest level, moved by r²SCAN's step from its k-point to the true top, and the gap of 1.6 eV is HSE06's by our DFT code. These values leave out spin–orbit coupling, which narrows the ground state's gap by 0.21 eV.", "As the Fermi level rises through the gap, the defect's charge goes from 0 to −1. (0/−1) is shallow: no deeper state of its hole was found, and a hydrogen-like model with a calculated band mass of 0.34 free-electron masses binds it by roughly 0.029 eV. No positive state was found to be stable in the gap.", "Counting from the valence-band top, the study from r²SCAN+rVV10's energies, in the same gap, has (0/−1) shallow, about 0.029 eV from the valence-band top by a hydrogen-like model.", "At a charge of −1, it has 3 Al at 2.03 Å and 1 Ga at 2.10 Å, where Sb had 1 Ga at 2.65 Å and 3 Al at 2.66 Å.", "In HSE06 some of the charge is in a band at a charge of 0, so that state is left out.", "These further numbers aren't settled. A state at a charge of 0 isn't counted, since some of the charge is in a band. If it is counted, then by HSE06's own states, at 0 and −1, (0/−1) lies 0.17 eV above the valence-band top. The energy of so spread a hole depends on the cell. At its one k-point, the perfect crystal's highest filled level lies 0.12 eV below the valence-band top, and the hole gains up to 0.09 eV by exchange with itself."]}, "run_times": {"this_property": ["Our DFT code, r²SCAN single point, 2 runs (12 atoms): 10 s (3×3×3 k-mesh) and 43 s (5×5×5 k-mesh) on 4 vCPUs.", "Our DFT code, r²SCAN single point with band energies (12 atoms, 3×3×3 k-mesh, bands at 76 k-points): 12 s on 16 vCPUs (Intel Xeon).", "Our DFT code, r²SCAN single point with band energies, 4 runs (12 atoms): from 11 s (3×3×3 k-mesh, bands at 9 k-points) to 20 s (4×4×4 k-mesh, bands at 4 k-points) on 4 vCPUs (AMD EPYC), summing to 67 s.", "Our DFT code, HSE06 single point with band energies (12 atoms, 36 k-points, bands at 2 k-points): 2.2 min on 16 vCPUs (AMD EPYC).", "Our DFT code, r²SCAN DFPT Γ-point phonons, permittivity and Born charges with their ground state (12 atoms, 4×4×4 k-mesh, 6×6×6 k-mesh for the density and further k-points of its own for the field's response): 4.3 min on 16 vCPUs (AMD EPYC).", "pydefect, finite-size charge corrections, 8 runs: 2 to 3 s each on 4 vCPUs, summing to 19 s.", "Its runs, timed or not, include those on the perfect crystal, and the semilocal search for the defect's structures."]}}